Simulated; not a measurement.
{"formula": "SrLaAgSe3", "space_group": "Pnma", "property": "Bader charges", "method": {"name": "r²SCAN+rVV10, with Bader's analysis of the density", "program": "our DFT code", "known_error": "In our tests on over 100 crystals, our DFT code's and VASP's mean charges of an element differed by 0.01 e in the median, and by about 0.3 e at most, in perchlorates, where our DFT code's match a calculation with all the electrons."}, "notes": ["Sites are numbered by element in the order of the structure's list, and are given only where an element's atoms differ by 0.05 e or more.", "A Bader charge is not an oxidation state: in a salt it's usually smaller, and in an alloy it also counts how the atoms share the space.", "Our own script averages the atoms' charges, and gives any maximum of the density on a bond between two like atoms of a non-metal or metalloid to those atoms.", "The remaining notes are on the crystal's structure and ground state.", "r²SCAN+rVV10 puts Cu's and Ag's filled d levels too high, so such a compound's gap is typically 0.6 to 1.1 eV too narrow, and can close."], "structure": {"cell": {"a": 11.133, "b": 4.275, "c": 13.763}, "sites": [["Ag", "4c", 0.2341, 0.25, 0.2263], ["Sr", "4c", 0.2829, 0.25, 0.5032], ["La", "4c", 0.0176, 0.25, 0.7378], ["Se", "4c", 0.0442, 0.25, 0.1124], ["Se", "4c", 0.2614, 0.25, 0.8412], ["Se", "4c", 0.4078, 0.25, 0.0984]], "relaxed_in": "r²SCAN+rVV10", "starting_structure": "a calculated one from the Open Quantum Materials Database"}, "values": {"mean_charges_e": {"Ag": 0.11, "Sr": 1.54, "La": 1.82, "Se": -1.16}, "charges_of_unlike_sites_e": {"Se1": -1.21, "Se2": -1.12, "Se3": -1.14}, "mean_basin_volumes_Å3": {"Ag": 20.9, "Sr": 20.0, "La": 21.5, "Se": 33.8}}, "ground_state": {"method": "r²SCAN+rVV10", "program": "our DFT code", "energy_above_hull_meV_per_atom": 16, "magnetic_order": "none"}, "run_times": {"this_property": ["Our DFT code, r²SCAN+rVV10 single point with Bader charges (24 atoms, 72 k-points): 32 s on 16 vCPUs (AMD EPYC)."]}}